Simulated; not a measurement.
{"formula": "Sr2AlNbO6", "space_group": "Fm-3m", "property": "point defect", "of": {"defect": "Nb vacancy"}, "method": {"name": "HSE06 supercell at one k-point, with the atoms held where r²SCAN left them after a search in PBEsol, and corrected for its size", "program": "VASP 6.6.1, with our DFT code for the band gap and the permittivities, and pydefect 0.10.1 for the correction"}, "notes": ["Only the nearest neighbours are listed, so longer bonds may be left out.", "In such a compound of Nb, HSE06's gap may be too wide as well as too narrow, and the levels' depths err with it.", "The remaining notes are on the crystal's structure and ground state.", "In a wide-gap oxide of Ti, V, Nb, Ta, Mo or W, the gap in r²SCAN is typically 0 to 15% below the measured edge of absorption, by our tests."], "caution": "Some of these results are doubtful; see the notes after them.", "structure": {"cell": {"a": 7.788}, "sites": [["Sr", "8c", 0.25, 0.25, 0.25], ["Al", "4a", 0, 0, 0], ["Nb", "4b", 0.5, 0.5, 0.5], ["O", "24e", 0.2455, 0, 0]], "relaxed_in": "r²SCAN", "starting_structure": "a calculated one from the Materials Cloud three-dimensional crystals database, as copied in the data set Massive Atomic Diversity"}, "values": {"host_band_gap_eV": 4.51, "stable_charges": null, "transition_levels": [{"charges": "+3/-1", "above_valence_band_eV": null, "below_conduction_band_eV": null}, {"charges": "-1/-5", "above_valence_band_eV": 1.85, "below_conduction_band_eV": 2.66}]}, "ground_state": {"method": "r²SCAN", "program": "our DFT code", "energy_above_hull_meV_per_atom": 0, "magnetic_order": "none"}, "notes_on_the_results": {"notes": ["Charges from +3 to −5 were calculated, in a supercell of 60 atoms whose images lie 9.5 Å apart. There, at one mean-value k-point, away from Γ, VASP relaxed 58 defect structures with PBEsol, and then, with r²SCAN, the best at each charge that the defect held. A relaxation stops, often at its first step in the second functional, once it is predicted to gain under 4 meV more in the first or 8 meV in the second, and that gain is counted. One that runs out of steps may have up to 50 meV left. The size correction (after Kumagai and Oba) uses a static permittivity of 26.", "VASP then ran HSE06 on nine of the defect's structures and on the perfect cell, with the atoms held. Those are the states that were stable in r²SCAN or might become so, and the hybrid hasn't tested any other charge. The valence-band top is the perfect cell's highest level, moved by r²SCAN's step from its k-point to the true top, and the gap of 4.5 eV is HSE06's by our DFT code.", "The study in r²SCAN has these doubts. The closed shell at a charge of +1 came out unstable beside a stable open one, from whose structure it wasn't started. So a lower form or spin of it may have been missed, and its energy and levels aren't settled. With the Fermi level at the conduction-band bottom, Al on Nb's site and a distant vacancy of Al together cost 1.9 eV less, so there this vacancy may turn into such a pair. The hybrid ran only on its structures, so a level beside a charge of +1 isn't settled here either.", "As the Fermi level rises through the gap, the defect's charge seems to go from +3 to −1, then −5. (+3/−1) isn't settled, and came out 1.48 eV above the valence-band top and 3.03 eV below the conduction-band bottom. It takes more than one electron at once (negative U), and there the charge +2 lies 0.18 eV higher, +1 lies 0.19 eV higher and 0 lies 0.29 eV higher. (−1/−5) lies 1.85 eV above the valence-band top and 2.66 eV below the conduction-band bottom. It takes more than one electron at once (negative U), and there the charge −2 lies 0.03 eV higher, −3 lies 0.97 eV higher and −4 lies 0.51 eV higher.", "Counting from the valence-band top, the study from r²SCAN's energies, in the same gap, has (+3/0) at 1.40 eV; (0/−1) at 1.49 eV; (−1/−4) at 1.80 eV; (−4/−5) at 1.86 eV. Not all of that study's levels are settled.", "At a charge of −5, its 6 nearest O (at first 1.98 Å away) move about 0.15 Å outwards. At a charge of −1, one O atom nearby moves 1.6 Å, and then has 2 O at 1.48 Å. At a charge of +3, one O atom nearby moves 1.8 Å, and then has 2 O at 1.47 Å, while one other O atom moves 1.8 Å, and 6 atoms have between them formed 4 O–O bonds of 1.47 Å.", "At a charge of −2, HSE06 leaves a force of 1.1 eV/Å, net of any in the perfect cell, on an atom of a localised state that misses being stable by 0.03 eV, so that state might gain up to some tenths of an eV by relaxing.", "At a charge of −3 or above, the vacancy's holes can bond the anions around it in many ways. So further starting structures brought those anions together, or moved one towards the empty site. The most promising new structures, if any, were also relaxed in r²SCAN, and count where it finds them clearly lower. A still lower one isn't ruled out. At a charge of −5 the correction for the cell's size is 3.7 eV. It takes the charge as a point, and hasn't been tested here at so high a charge, so what rests on that state is less sure than usual. Not every starting structure settled in the search for a distortion that traps a hole at a charge of −5, so a lower state at a charge of −4 may have been missed."], "on_the_method": {"known_error": "This sort of defect wasn't checked systematically, but donors' levels deeper than 0.1 eV were 0.3 eV from measured ones on average, and anion vacancies' 0.5 eV."}}, "run_times": {"this_property": ["Our DFT code, r²SCAN single point (10 atoms, 4×4×4 k-mesh): 4 s on 4 vCPUs (Intel Xeon 6975P-C).", "Our DFT code, HSE06 single point (10 atoms, 4×4×4 k-mesh): 8 s on 16 vCPUs (Intel Xeon).", "Our DFT code, r²SCAN single point with band energies (10 atoms, 6×6×6 k-mesh, bands at 4 k-points): 6 s on 4 vCPUs (Intel Xeon 6975P-C).", "Our DFT code, r²SCAN DFPT Γ-point phonons, permittivity and Born charges with their ground state (10 atoms, 4×4×4 k-mesh, further k-points of its own for the field's response): 24 s on 4 vCPUs (AMD EPYC).", "pydefect, finite-size charge corrections, 84 runs: 1 to 3 s each on 4 vCPUs, summing to 3.2 min.", "Its runs, timed or not, include those on the perfect crystal, and the semilocal search for the defect's structures."]}}